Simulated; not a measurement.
{"formula": "Ca3(BO3)2", "space_group": "Pnnm", "property": "band gap", "method": {"name": "HSE06, without phonons or spin–orbit coupling, but for the values that name the coupling", "program": "dft"}, "notes": ["Coordinates of k are in the reciprocal axes of the conventional cell."], "structure": {"cell": {"a": 4.832, "b": 6.105, "c": 9.224}, "sites": [["Ca", "2a", 0, 0, 0], ["Ca", "4f", 0, 0.5, 0.1875], ["B", "4g", 0.4628, 0.2595, 0], ["O", "4g", 0.2613, 0.6843, 0], ["O", "8h", 0.1794, 0.7195, 0.3714]], "relaxed_in": "r²SCAN", "starting_structure": "a guess, made by putting other elements into another crystal's structure, and relaxing or resizing it with learned potentials"}, "values": {"band_gap_eV": 6.2, "gap_type": "direct", "valence_top_at": "Γ", "conduction_bottom_at": "Γ", "least_direct_gap_eV": 6.2, "band_gap_with_spin_orbit_eV": 6.2}, "ground_state": {"method": "r²SCAN", "program": "dft", "energy_above_hull_meV_per_atom": 28, "band_gap_eV": 5.05, "magnetic_order": "none"}, "notes_on_the_results": {"notes": ["The valence bands are as high at the zone-boundary point k = (0.5, 0.5, 0), to within 0.01 eV.", "Spin–orbit coupling doesn't change the gap in r²SCAN on this structure, and so is taken not to change HSE06's.", "The remaining notes are on the crystal's structure and ground state.", "The crystal lies 28 meV per atom above another structure of this formula, a measured one (COD 9007607) in space group R-3c."], "on_the_method": {"known_error": "In our tests on 19 crystals other than halides to which it gave over 6 eV, HSE06 missed the measured gap, mostly an edge of absorption, by 0.65 eV on average, and was usually too narrow."}}, "run_times": {"this_property": ["HSE06 single point with band energies (22 atoms, 16 k-points, bands at 5 k-points): 17 s on 16 vCPUs (AMD EPYC).", "r²SCAN+SOC single point with band energies (22 atoms, 36 k-points, with a search for the band edges over many further k-points): 17 s on 16 vCPUs (AMD EPYC).", "Together these used 9.1 vCPU-minutes.", "Of these, the runs added for a study of the band edges with spin–orbit coupling (methods run: r²SCAN+SOC) used 4.5 vCPU-minutes.", "A calculation may also rest on runs that weren't added for it."]}}